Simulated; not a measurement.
{"formula": "LaBiO4", "space_group": "P2_1/c", "property": "large polarons", "method": {"name": "r²SCAN, by Fröhlich's model and Feynman's solution of it, from the band masses, the Born charges and the vibrations at Γ", "program": "dft", "known_error": "In our tests on six simple semiconductors and halides, the electrons' coupling lay within 20% of the value that follows from measurements in five (listed by Devreese, arXiv:cond-mat/0004497) and was half of it in CuCl (whose measured phonon we took from memory), and holes, edges of d or f bands and compounds of Pb, Bi or Po weren't tested."}, "notes": ["Spin–orbit coupling is left out. Where an edge is made of the levels of Bi, other than s levels, it can change that carrier's mass severalfold, and the other values change with the mass.", "Masses are in electron masses, at the polar phonons' energy from each band edge, and α is the Fröhlich coupling. The model leaves out short-range forces, which can trap a carrier whatever its α.", "Here k is in the reciprocal vectors of the cell that is given.", "The remaining notes are on the crystal's structure and ground state.", "The gap in r²SCAN is typically 20 to 30% too narrow, by our tests."], "caution": "Some of these results are doubtful; see the notes after them.", "values": {"electron_frohlich_coupling": 1.63, "electron_polaron_binding_meV": 91, "electron_polaron_mass_m_e": 0.85, "hole_frohlich_coupling": 3.78, "hole_polaron_binding_meV": 220, "hole_polaron_mass_m_e": null, "mean_longitudinal_polar_phonon_meV": 55}, "structure": {"cell": {"a": 7.945, "b": 5.706, "c": 8.001, "beta": 99.07}, "sites": [["La", "4e", 0.1429, 0.2323, 0.3959], ["Bi", "4e", 0.3375, 0.7304, 0.191], ["O", "4e", 0.1169, 0.5146, 0.1681], ["O", "4e", 0.1631, 0.5036, 0.626], ["O", "4e", 0.3283, 0.6259, 0.9365], ["O", "4e", 0.4305, 0.0958, 0.8063]], "relaxed_in": "r²SCAN", "starting_structure": "a calculated one from the Alexandria database"}, "ground_state": {"method": "r²SCAN", "program": "dft", "energy_above_hull_meV_per_atom": 0, "magnetic_order": "none"}, "notes_on_the_results": {"notes": ["ε∞ is 5.40 and ε₀ is 18.4, and 1/ε∞ − 1/ε₀, as a mean over directions, is 0.131. The longitudinal polar modes that screen most lie between 21 and 78 meV. One mean stands for them only roughly.", "Electrons, at Γ: the conductivity mass is 0.63, and α uses ⟨√m⟩² = 0.59. Summed over the polar modes, α is 1.63, and with a mean phonon of 55 meV the length √(ħ/2mω) is 10.8 Å. The polaron is bound by 91.3 meV, and its mass is 0.85.", "Holes, at a point near k = (0.15, 0, −0.2): the conductivity mass is 3.3, and α uses ⟨√m⟩² = 3.2. Summed over the polar modes, α is 3.78, and with a mean phonon of 55 meV the length √(ħ/2mω) is 4.6 Å. The polaron is bound by 220 meV, and its mass is 9.7. With the band's anisotropy, the coupling adds to the polaron's mass, to first order, as α = 4.63 would in a round band. By direction and band, the masses run from about 1.6 to 15 or more, so one mass stands for them only roughly. So heavy a carrier, with so short a length, may really be a small polaron, which this model doesn't describe. The band is no ellipsoid, and by a rough estimate its warping could change the polaron's mass by over a fifth. So the polaron's mass counts as no value. At Γ the valence bands are within 0.02 eV of this edge, which a parabola with that conductivity mass wouldn't be, so the holes' values are rough.", "Each band within 0.12 eV of an edge is calculated out to 0.4 Å⁻¹ from it, and interpolated smoothly between the calculated directions. The conductivity mass is from the carriers' mean squared speed in those bands, by Boltzmann's weights. Their kT is set to two fifths of the phonons' energy, so that a parabolic band's current would be carried at that energy.", "For the coupling and the range of masses, a band is taken as a parabola in each direction, which understates α and the polaron's mass where it flattens further out. Where it doesn't reach the phonons' energy, the parabola is fitted where it comes nearest to that, and is rough. In the coupling, a split-off band counts by its Boltzmann factor at 300 K, or is left out if it's over 0.04 eV away and flat in some direction. A polaron's mass is the conductivity mass times the factor that Feynman's whole solution gives for the ellipsoid that best fits its band.", "With so narrow a calculated gap, ε∞ and a light band's mass can be far off, and the polarons' values with them."]}, "run_times": {"this_property": ["r²SCAN DFPT Γ-point phonons, permittivity and Born charges with their ground state (24 atoms, 72 k-points, further k-points of its own for the field's response): 3.2 min on 16 vCPUs (AMD EPYC).", "r²SCAN single point with band energies, 2 runs (24 atoms, 24 k-points): 19 s (bands at 105 k-points) and 25 s (bands at 197 k-points) on 16 vCPUs (AMD EPYC).", "r²SCAN single point with band energies (24 atoms, 24 k-points, bands at 1 k-point): 14 s on 4 vCPUs (AMD EPYC).", "Together these used 63 vCPU-minutes."]}}